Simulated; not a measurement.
{"formula": "VMnCoIr", "space_group": "Pmmm", "property": "electric field gradients and quadrupole couplings", "method": {"name": "r²SCAN", "program": "dft", "known_error": "These runs use the DFT code's usual PAW data, as the ground state did."}, "notes": ["The gradients are for atoms at rest. Vzz is the tensor's principal value of largest size. A coupling is the size of eQVzz/h, for the isotope's tabulated quadrupole moment Q (Stone, IAEA, INDC(NDS)-0833, 2021).", "Spin–orbit coupling is left out, which can move the gradients at and beside Ir. In our tests it moved some heavy elements' by next to nothing, and Bi's in Bi₂Se₃ by over half.", "The gradients are those of the magnetic state, whose order, uneven filling of the orbitals or slight distortion can give a site a gradient or an asymmetry that the structure's symmetry forbids. Where it makes a site's atoms differ, the largest is given. An NQR line leaves out the hyperfine field of that order, which would split it.", "The remaining notes are on the crystal's structure and ground state.", "r²SCAN puts the magnetic metals Cr, Fe and Co too low in energy beside many of their compounds, so one that has been made can seem unstable, most of all where that element is among its competing phases.", "r²SCAN can give a metal moments that are too large, or that the real one lacks, and can choose the wrong order."], "caution": "Some of these results are doubtful; see the notes after them.", "values": {"sites": {"V": {"Vzz_1e21_V_per_m2": 1.54, "asymmetry": 0.45, "isotope": "51V", "quadrupole_coupling_size_MHz": 1.94, "highest_NQR_line_MHz": 0.407}, "Mn": {"Vzz_1e21_V_per_m2": -1.08, "asymmetry": 0.97, "isotope": "55Mn", "quadrupole_coupling_size_MHz": 8.59, "highest_NQR_line_MHz": 2.28}, "Co": {"Vzz_1e21_V_per_m2": 2.19, "asymmetry": 0.35, "isotope": "59Co", "quadrupole_coupling_size_MHz": 22.2, "highest_NQR_line_MHz": 4.7}, "Ir": {"Vzz_1e21_V_per_m2": 10.9, "asymmetry": 0.76, "Vzz_axis": "along a", "isotope": "191Ir", "quadrupole_coupling_size_MHz": 215, "highest_NQR_line_MHz": 118}}}, "structure": {"cell": {"a": 2.979, "b": 4.14, "c": 4.24}, "sites": [["V", "1a", 0, 0, 0], ["Mn", "1g", 0, 0.5, 0.5], ["Co", "1d", 0.5, 0, 0.5], ["Ir", "1f", 0.5, 0.5, 0]], "relaxed_in": "r²SCAN", "starting_structure": "a calculated one from the Alexandria database"}, "ground_state": {"method": "r²SCAN", "program": "dft", "energy_above_hull_meV_per_atom": 62, "magnetic_order": "ferromagnetic"}, "notes_on_the_results": {"notes": ["By Löwdin's projections in the DFT code, Ir's d orbitals hold 8.02 electrons, and dxy + dx²−y² − (dxz + dyz)/2 − dz² is +0.03, with z along the axis of Vzz. These counts move charge from anions to cations, so they compare only between sites with like neighbours, and to about 0.03 electron. A positive imbalance makes Vzz more positive, but uneven p orbitals, which aren't counted, often outweigh it.", "The gradient at Ir is less sure than the known error says.", "At V, Mn and Co, a coarser mesh of k-points may change the gradient by up to a quarter, or by 0.04 × 10²¹ V/m² where it is small.", "Where the asymmetry is near 1, Vzz's sign and axis say little.", "The remaining notes are on the crystal's structure and ground state.", "The crystal's relaxation moved far from the starting structure."]}, "run_times": {"this_property": ["r²SCAN single point with electric field gradients (4 atoms, 18,772 k-points, spin-polarised): 3.2 min on 16 vCPUs (Intel Xeon).", "r²SCAN single point with electric field gradients on a coarser k-mesh as a check (4 atoms, 7,280 k-points, spin-polarised): 95 s on 16 vCPUs (Intel Xeon).", "r²SCAN single point (4 atoms, 3,872 k-points, spin-polarised): 41 s on 16 vCPUs (AMD EPYC).", "Together these used 88 vCPU-minutes."]}}